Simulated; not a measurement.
{"formula": "MgZrRh", "space_group": "P4/nmm", "property": "electric field gradients and quadrupole couplings", "method": {"name": "r²SCAN", "program": "dft", "known_error": "In our tests on 74 crystals, 83 quadrupole couplings of various elements lay typically 10% from the measured ones, and within 25% four times in five, though small ones can be far off."}, "notes": ["The gradients are for atoms at rest. Vzz is the tensor's principal value of largest size. A coupling is the size of eQVzz/h, for the isotope's tabulated quadrupole moment Q (Stone, IAEA, INDC(NDS)-0833, 2021)."], "caution": "Some of these results are doubtful; see the notes after them.", "values": {"sites": {"Mg": {"Vzz_1e21_V_per_m2": 0.17, "asymmetry": 0.0, "Vzz_axis": "along c (towards a neighbouring Zr)", "isotope": "25Mg", "quadrupole_coupling_size_MHz": 0.801, "highest_NQR_line_MHz": 0.24}, "Zr": {"Vzz_1e21_V_per_m2": 3.8, "asymmetry": 0.0, "isotope": "91Zr", "quadrupole_coupling_size_MHz": 16.2, "highest_NQR_line_MHz": 4.86}, "Rh": {"Vzz_1e21_V_per_m2": -5.16, "asymmetry": 0.0}}}, "structure": {"origin_choice": 2, "cell": {"a": 3.271, "c": 10.198}, "sites": [["Mg", "2c", 0.25, 0.25, 0.0969], ["Zr", "2c", 0.25, 0.25, 0.3972], ["Rh", "2c", 0.25, 0.25, 0.7493]], "relaxed_in": "r²SCAN", "starting_structure": "a calculated one from the Open Quantum Materials Database"}, "ground_state": {"method": "r²SCAN", "program": "dft", "energy_above_hull_meV_per_atom": 25, "magnetic_order": "none"}, "notes_on_the_results": {"notes": ["At Zr and Rh, a coarser mesh of k-points may change the gradient by up to a quarter, or by 0.04 × 10²¹ V/m² where it is small.", "The remaining notes are on the crystal's structure and ground state.", "The crystal lies 25 meV per atom above another structure of this formula, one built by analogy with a form of MgRhGe, in space group Pnma."]}, "run_times": {"this_property": ["r²SCAN single point with electric field gradients (6 atoms, 3,610 k-points): 8 s on 16 vCPUs (AMD EPYC).", "r²SCAN single point with electric field gradients (6 atoms, 1,800 k-points): 13 s on 4 vCPUs (AMD EPYC).", "Together these used 3.0 vCPU-minutes."]}}